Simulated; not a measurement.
{"subject": "Diffusion of V along the coincidence interface of Cu(111) with N-terminated WC-type TaN(0001)", "series": ["Solutes and the host's own atoms diffusing along the coincidence interface of Cu(111) with N-terminated WC-type TaN(0001), in which the moving element changes", "Diffusion of V along interfaces of Cu (fcc), in which the liner or cap changes"], "method": "Plane-wave PAW r²SCAN, at a cutoff of 510 eV, with no spin–orbit coupling, zero-point energy, tunnelling or entropy. The periodic cell has 147 sites and one defect, 8.8 Å from its images. Its size is fixed, as are the atoms at its second interface, 14.0 Å away through the Cu and 9.9 Å on the other side. The perfect crystal's cell has 108 sites, and meshes that are about as dense. A learned potential proposed the defect's forms and the hops between them, some of several atoms at once, from 4.5 Å into the Cu, where heights are negative, to 1.0 Å beyond the interface. The guest wasn't tried on the sites of the TaN or inside that, where it may lie lower. An optimiser of ours then relaxed on r²SCAN's forces the forms that might be lowest, and the forms and saddles of the lowest routes, aiming at 0.03 eV/Å, on 6 k-points and with a Gaussian smearing of 0.25 eV. It passed by those of the host's hops that the potential, corrected by the case's DFT results, put about 0.3 eV or more under their route's top. For some lesser hop it found only a path that stays under the route's top, and no saddle. Hops in which atoms pass from site to site in a ring round the cell were left out. Each relaxed hop was traced from end to end, in steps that move no atom by more than about 1 Å, so a short one may have no points but its ends and its top. No frequencies were calculated. Each energy is a single point on 35 k-points, with a search for lower electronic states, extrapolated from a smearing of 0.15 eV. There the program solves a few k-points and interpolates to the rest, and the search's trials take a coarser mesh. The other methods are such single points on r²SCAN's deciding structures, on 35 k-points, scaled to their own volume of Cu: PBEsol (480 eV, lengths × 0.9964) and RPBE (480 eV, lengths × 1.0269). Lengths, charges and moments are r²SCAN's. A route is a chain of hops that carries V on without end, at least partly along the named direction, and its migration barrier is its highest point over that defect's lowest form. A guest and its vacancy or extra atom travel together, within about half the cell's width, so routes on which they part are left out. Each activation energy counts from the lowest state in its own cell, so where the interface binds the mover it can have a higher one than the crystal and still carry more. An activation energy adds the cost of forming that defect from the lowest state of V in the same cell, with the host's atoms taken from or given to the perfect crystal.", "known_errors": "In random cases without a gap, a second search, twice as hard and on another potential, changed the easiest direction's value by 0.03 eV on average (2% of the mean value), and by over 0.1 eV in 4 of 32, and the other direction's by 0.02 eV on average (1% of the mean value), and by over 0.1 eV in 3 of 32. In tests, mostly of metals' grain boundaries, a new search in a cell of about twice the area changed the easiest direction's value by 0.15 eV on average (8% of the mean value), and by over 0.1 eV in 7 of 12, and the other direction's by 0.13 eV on average (6% of the mean value), and by over 0.1 eV in 3 of 11. One ordered boundary or interface at 0 K isn't a real one, which is more disordered and has many routes.", "lab_check": "This sort missed its lab check, of activation energies along wires' interfaces. Differences between liners or caps were off by 0.39 eV, or 128% of their measured size. Real liners and caps are often amorphous, and ours are crystals.", "clean_interface": {"method": "r²SCAN", "surface_cells_of_wire_and_partner": [4, 3], "angle_between_their_shortest_lattice_vectors_deg": 30.0, "wire_strain_percent": 0, "partner_principal_strains_percent": [-0.6, -0.6], "wire_thickness_A": 14.0, "partner_thickness_A": 9.9, "wire_atoms_in_a_full_layer": 12, "wire_atoms_added_at_the_interface": 0, "wires_outer_layers": [{"atoms": 12, "spacing_from_the_partners_first_layer_A": 1.65}], "pairs_across_the_interface": {"Cu-N": {"shortest_A": 1.88, "within_2.44_A": {"pairs_per_nm2": 31.6, "mean_A": 2.1}}, "Cu-Ta": {"shortest_A": 2.92, "within_3.62_A": {"pairs_per_nm2": 40.6, "mean_A": 3.34}}}, "work_of_parting_one_layer_within_the_wire_J_m2": 3.32, "found_by": "learned potentials' searches over translations and the number of the wire's atoms, with the lowest forms relaxed in r²SCAN. The orientation and termination were chosen, and the interface was kept sharp."}, "doubts": ["Some of these results are doubtful; see the notes after them."], "in_the_perfect_crystal": [{"defect": "V on a site", "searched": {"PET-MAD": {"starts": 5, "forms": 1}, "r²SCAN": {"forms": 1}}, "forms": [{"form": "A", "V": {"neighbours_A": {"Cu": [2.56, 2.56, 2.56, 2.56, 2.56, 2.56, 2.56, 2.56, 2.56, 2.56, 2.56, 2.56]}, "next_atom_beyond_those_A": 3.57, "Voronoi_volume_A3": 11.9, "from_the_nearest_Cu_site_A": 0.0, "Bader_charge_e": 1.01, "moment_muB": 2.01}, "over_the_lowest_form_eV": {"r²SCAN": 0.0}}], "lowest_form_over_the_lowest_state_of_V_here_eV": {"r²SCAN": 0.0, "PBEsol": 0.0, "RPBE": 0.0}}, {"defect": "V in place of Cu, with one Cu vacancy", "searched": {"PET-MAD": {"starts": 20, "forms": 4, "paths": 25}, "r²SCAN": {"forms": 8, "paths": 3, "further_tops_looked_at": 4}}, "forms": [{"form": "A", "V": {"neighbours_A": {"Cu": [2.56, 2.56, 2.56, 2.56, 2.56, 2.56, 2.56, 2.57, 2.57, 2.57, 2.57, 2.57]}, "next_atom_beyond_those_A": 3.56, "Voronoi_volume_A3": 11.9, "from_the_nearest_Cu_site_A": 0.01, "Bader_charge_e": 1.01, "moment_muB": 2.01}, "emptiest_Cu_site_before_it_was_emptied": {"neighbours_A": {"Cu": [2.53, 2.53, 2.53, 2.53, 2.53, 2.53, 2.53, 2.53, 2.53, 2.53, 2.53, 2.53]}, "next_atom_beyond_those_A": 3.58, "Voronoi_volume_A3": 11.4}, "nearest_atom_to_that_site_now_A": 2.49, "V_to_that_A": 6.69, "over_the_lowest_form_eV": {"r²SCAN": 0.0}}, {"form": "B", "V": {"neighbours_A": {"Cu": [2.55, 2.56, 2.56, 2.56, 2.56, 2.56, 2.57, 2.57, 2.57, 2.57, 2.58, 2.59]}, "next_atom_beyond_those_A": 3.55, "Voronoi_volume_A3": 11.9, "from_the_nearest_Cu_site_A": 0.02, "Bader_charge_e": 1.01, "moment_muB": 2.02}, "emptiest_Cu_site_before_it_was_emptied": {"neighbours_A": {"Cu": [2.53, 2.53, 2.53, 2.53, 2.53, 2.53, 2.53, 2.53, 2.53, 2.53, 2.53, 2.53]}, "next_atom_beyond_those_A": 3.58, "Voronoi_volume_A3": 11.4}, "nearest_atom_to_that_site_now_A": 2.45, "V_to_that_A": 5.04, "over_the_lowest_form_eV": {"r²SCAN": 0.03}}, {"form": "C", "V": {"neighbours_A": {"Cu": [2.52, 2.52, 2.52, 2.52, 2.56, 2.56, 2.61, 2.61, 2.61, 2.61, 2.64]}, "next_atom_beyond_those_A": 3.42, "Voronoi_volume_A3": 13.1, "from_the_nearest_Cu_site_A": 0.14, "Bader_charge_e": 1.01, "moment_muB": 2.14}, "emptiest_Cu_site_before_it_was_emptied": {"neighbours_A": {"Cu": [2.53, 2.53, 2.53, 2.53, 2.53, 2.53, 2.53, 2.53, 2.53, 2.53, 2.53, 2.53]}, "next_atom_beyond_those_A": 3.58, "Voronoi_volume_A3": 11.4}, "nearest_atom_to_that_site_now_A": 2.39, "V_to_that_A": 2.39, "over_the_lowest_form_eV": {"r²SCAN": 0.03}}, {"form": "D", "V": {"neighbours_A": {"Cu": [2.55, 2.55, 2.55, 2.55, 2.56, 2.56, 2.56, 2.56, 2.56, 2.56, 2.56, 2.56]}, "next_atom_beyond_those_A": 3.56, "Voronoi_volume_A3": 11.8, "from_the_nearest_Cu_site_A": 0.0, "Bader_charge_e": 1.01, "moment_muB": 2.01}, "emptiest_Cu_site_before_it_was_emptied": {"neighbours_A": {"Cu": [2.53, 2.53, 2.53, 2.53, 2.53, 2.53, 2.53, 2.53, 2.53, 2.53, 2.53, 2.53]}, "next_atom_beyond_those_A": 3.58, "Voronoi_volume_A3": 11.4}, "nearest_atom_to_that_site_now_A": 2.49, "V_to_that_A": 3.58, "over_the_lowest_form_eV": {"r²SCAN": 0.05}}], "lowest_form_over_the_lowest_state_of_V_here_eV": {"r²SCAN": 1.14, "PBEsol": 1.24, "RPBE": 0.99}, "main_hops": [{"hop": 1, "between_forms": ["C", "C"], "atoms_that_move_A": [["V", 2.26]], "V_at_the_top": {"neighbours_A": {"Cu": [2.4, 2.4, 2.4, 2.4, 2.75, 2.75, 2.75, 2.75]}, "next_atom_beyond_those_A": 3.28, "Voronoi_volume_A3": 14.9, "Bader_charge_e": 1.05, "moment_muB": 2.29}, "top_over_its_two_ends_eV": {"r²SCAN": [0.59, 0.59]}, "top_over_the_lowest_form_eV": {"r²SCAN": 0.62}}, {"hop": 2, "between_forms": ["D", "C"], "atoms_that_move_A": [["Cu", 2.43]], "Cu_at_the_top": {"neighbours_A": {"Cu": [2.33, 2.33, 2.35, 2.35, 2.68, 2.73, 2.75], "V": [2.71]}, "next_atom_beyond_those_A": 3.27, "Voronoi_volume_A3": 14.4, "Bader_charge_e": 0.01, "moment_muB": 0.03}, "top_over_its_two_ends_eV": {"r²SCAN": [0.71, 0.73]}, "top_over_the_lowest_form_eV": {"r²SCAN": 0.76}}], "lowest_route_in_any_direction": {"hops_in_a_repeat": 5, "repeat_A": 2.53, "highest_hop": 2, "migration_barrier_eV": {"r²SCAN": 0.76, "PBEsol": 0.79, "RPBE": 0.67}}}, {"defect": "V as an interstitial, or on a site beside an interstitial Cu atom", "not_calculated": "The learned potential put this defect's forms, and any routes that it found, over 1 eV above another's."}], "at_the_interface": [{"defect": "V on a site", "searched": {"PET-MAD": {"starts": 20, "forms": 4}, "r²SCAN": {"forms": 1}}, "forms": [{"form": "A", "V": {"height_A": -0.11, "neighbours_A": {"N": [1.85, 1.86, 1.92]}, "next_atom_beyond_those_A": 2.54, "Voronoi_volume_A3": 10.5, "from_the_nearest_Cu_site_A": 0.99, "Bader_charge_e": 1.52, "moment_muB": 0.0}, "over_the_lowest_form_eV": {"r²SCAN": 0.0}}], "lowest_form_over_the_lowest_state_of_V_here_eV": {"r²SCAN": 0.0, "PBEsol": 0.0, "RPBE": 0.02}}, {"defect": "V in place of Cu, with one Cu vacancy", "searched": {"PET-MAD": {"starts": 96, "forms": 64, "paths": 116}, "r²SCAN": {"forms": 13, "paths": 7}}, "forms": [{"form": "A", "V": {"height_A": -0.13, "neighbours_A": {"N": [1.84, 1.84, 1.92]}, "next_atom_beyond_those_A": 2.49, "Voronoi_volume_A3": 11.3, "from_the_nearest_Cu_site_A": 0.98, "Bader_charge_e": 1.56, "moment_muB": 0.0}, "emptiest_Cu_site_before_it_was_emptied": {"height_A": -0.77, "neighbours_A": {"N": [2.13, 2.14]}, "next_atom_beyond_those_A": 2.48, "Voronoi_volume_A3": 10.9}, "nearest_atom_to_that_site_now_A": 2.16, "V_to_that_A": 2.33, "over_the_lowest_form_eV": {"r²SCAN": 0.0}}, {"form": "B", "V": {"height_A": -0.11, "neighbours_A": {"N": [1.85, 1.86, 1.9]}, "next_atom_beyond_those_A": 2.53, "Voronoi_volume_A3": 10.8, "from_the_nearest_Cu_site_A": 1.01, "Bader_charge_e": 1.54, "moment_muB": 0.0}, "emptiest_Cu_site_before_it_was_emptied": {"height_A": -0.77, "neighbours_A": {"N": [2.13, 2.14]}, "next_atom_beyond_those_A": 2.48, "Voronoi_volume_A3": 10.9}, "nearest_atom_to_that_site_now_A": 2.01, "V_to_that_A": 4.75, "over_the_lowest_form_eV": {"r²SCAN": 0.02}}, {"form": "C", "V": {"height_A": -0.13, "neighbours_A": {"N": [1.84, 1.84, 1.92]}, "next_atom_beyond_those_A": 2.48, "Voronoi_volume_A3": 11.4, "from_the_nearest_Cu_site_A": 0.97, "Bader_charge_e": 1.56, "moment_muB": 0.0}, "emptiest_Cu_site_before_it_was_emptied": {"height_A": -0.77, "neighbours_A": {"N": [2.13, 2.14]}, "next_atom_beyond_those_A": 2.48, "Voronoi_volume_A3": 10.9}, "nearest_atom_to_that_site_now_A": 2.16, "V_to_that_A": 2.3, "over_the_lowest_form_eV": {"r²SCAN": 0.04}}, {"form": "D", "V": {"height_A": -0.13, "neighbours_A": {"N": [1.83, 1.86, 1.93]}, "next_atom_beyond_those_A": 2.55, "Voronoi_volume_A3": 10.7, "from_the_nearest_Cu_site_A": 0.97, "Bader_charge_e": 1.54, "moment_muB": 0.0}, "emptiest_Cu_site_before_it_was_emptied": {"height_A": -0.77, "neighbours_A": {"N": [2.13, 2.14]}, "next_atom_beyond_those_A": 2.48, "Voronoi_volume_A3": 10.9}, "nearest_atom_to_that_site_now_A": 2.03, "V_to_that_A": 3.02, "over_the_lowest_form_eV": {"r²SCAN": 0.38}}], "lowest_form_over_the_lowest_state_of_V_here_eV": {"r²SCAN": 0.14, "PBEsol": 0.27, "RPBE": 0.0}, "main_hops": [{"hop": 1, "between_forms": ["A", "D"], "atoms_that_move_A": [["V", 2.79], ["Cu", 1.0], ["Cu", 0.96], ["Cu", 0.85], ["Cu", 0.82]], "V_at_the_top": {"height_A": -0.56, "neighbours_A": {"N": [1.86, 2.08]}, "next_atom_beyond_those_A": 2.36, "Voronoi_volume_A3": 13.3, "Bader_charge_e": 1.42, "moment_muB": 1.74}, "top_over_its_two_ends_eV": {"r²SCAN": [2.01, 1.63]}, "top_over_the_lowest_form_eV": {"r²SCAN": 2.01}}], "lowest_route_along_[-101]": {"hops_in_a_repeat": 10, "repeat_A": {"[-101]": 2.53, "[1-21]": 4.38}, "highest_hop": 1, "migration_barrier_eV": {"r²SCAN": 2.01, "PBEsol": 2.28, "RPBE": 2.33}}, "lowest_route_along_[1-21]": {"hops_in_a_repeat": 10, "repeat_A": {"[-101]": 2.53, "[1-21]": 4.38}, "highest_hop": 1, "migration_barrier_eV": {"r²SCAN": 2.01, "PBEsol": 2.28, "RPBE": 2.33}}}, {"defect": "V as an interstitial, or on a site beside an interstitial Cu atom", "searched": {"PET-MAD": {"starts": 153, "forms": 51, "paths": 207}, "r²SCAN": {"forms": 7, "paths": 4, "further_tops_looked_at": 7}}, "forms": [{"form": "A", "V": {"height_A": 0.11, "neighbours_A": {"N": [1.82, 1.82, 1.86]}, "next_atom_beyond_those_A": 2.2, "Voronoi_volume_A3": 9.0, "from_the_nearest_Cu_site_A": 1.19, "Bader_charge_e": 1.45, "moment_muB": -0.0}, "Cu_atom_farthest_off_a_site": {"height_A": -1.97, "neighbours_A": {"Cu": [2.17, 2.21, 2.25, 2.45, 2.51, 2.52], "V": [2.2]}, "next_atom_beyond_those_A": 2.77, "Voronoi_volume_A3": 10.9, "from_the_nearest_Cu_site_A": 1.2}, "V_to_that_A": 2.2, "host_atoms_well_off_their_sites": 1, "over_the_lowest_form_eV": {"r²SCAN": 0.0}}, {"form": "B", "V": {"height_A": -0.06, "neighbours_A": {"N": [1.87, 1.87, 1.89]}, "next_atom_beyond_those_A": 2.49, "Voronoi_volume_A3": 9.8, "from_the_nearest_Cu_site_A": 1.12, "Bader_charge_e": 1.48, "moment_muB": -0.0}, "Cu_atom_farthest_off_a_site": {"height_A": -0.91, "neighbours_A": {"N": [2.04, 2.56], "Cu": [2.27, 2.31, 2.39, 2.43, 2.45, 2.54]}, "next_atom_beyond_those_A": 2.7, "Voronoi_volume_A3": 11.1, "from_the_nearest_Cu_site_A": 1.3}, "V_to_that_A": 2.7, "host_atoms_well_off_their_sites": 7, "over_the_lowest_form_eV": {"r²SCAN": 0.0}}, {"form": "C", "V": {"height_A": -0.06, "neighbours_A": {"N": [1.87, 1.87, 1.89]}, "next_atom_beyond_those_A": 2.5, "Voronoi_volume_A3": 9.8, "from_the_nearest_Cu_site_A": 1.16, "Bader_charge_e": 1.48, "moment_muB": -0.0}, "Cu_atom_farthest_off_a_site": {"height_A": -0.92, "neighbours_A": {"N": [2.08, 2.48], "Cu": [2.36, 2.38, 2.38, 2.39, 2.42, 2.5, 2.5, 2.66], "V": [2.63]}, "next_atom_beyond_those_A": 3.07, "Voronoi_volume_A3": 10.5, "from_the_nearest_Cu_site_A": 1.34}, "V_to_that_A": 2.63, "host_atoms_well_off_their_sites": 7, "over_the_lowest_form_eV": {"r²SCAN": 0.02}}, {"form": "D", "V": {"height_A": -0.44, "neighbours_A": {"N": [1.99, 1.99, 2.08]}, "next_atom_beyond_those_A": 2.44, "Voronoi_volume_A3": 9.9, "from_the_nearest_Cu_site_A": 0.91, "Bader_charge_e": 1.39, "moment_muB": 1.26}, "Cu_atom_farthest_off_a_site": {"height_A": -0.8, "neighbours_A": {"N": [2.07, 2.38, 2.73], "Cu": [2.33, 2.36, 2.41, 2.42, 2.43, 2.47, 2.49, 2.79, 2.83]}, "next_atom_beyond_those_A": 3.11, "Voronoi_volume_A3": 10.5, "from_the_nearest_Cu_site_A": 1.31}, "V_to_that_A": 4.01, "host_atoms_well_off_their_sites": 8, "over_the_lowest_form_eV": {"r²SCAN": 1.32}}], "lowest_form_over_the_lowest_state_of_V_here_eV": {"r²SCAN": 2.23, "PBEsol": 2.21, "RPBE": 1.7}, "main_hops": [{"hop": 1, "between_forms": ["one that isn't listed", "D"], "atoms_that_move_A": [["Cu", 1.73], ["V", 1.65], ["Cu", 1.57], ["Cu", 1.24], ["Cu", 1.08], ["Cu", 1.07], ["Cu", 1.01], ["Cu", 0.88], ["Cu", 0.86]], "V_at_the_top": {"height_A": -0.48, "neighbours_A": {"N": [1.87, 1.96]}, "next_atom_beyond_those_A": 2.4, "Voronoi_volume_A3": 10.2, "Bader_charge_e": 1.36, "moment_muB": 1.06}, "top_over_the_lowest_form_eV": {"r²SCAN": 1.54}}, {"hop": 2, "between_forms": ["A", "D"], "atoms_that_move_A": [["Cu", 2.16], ["Cu", 2.1], ["Cu", 2.02], ["Cu", 1.75], ["V", 1.74], ["Cu", 1.66], ["Cu", 1.64], ["Cu", 1.32], ["Cu", 1.28], ["Cu", 1.1], ["Cu", 1.1]], "V_at_the_top": {"height_A": -0.38, "neighbours_A": {"N": [1.88, 1.89]}, "next_atom_beyond_those_A": 2.47, "Voronoi_volume_A3": 10.0, "Bader_charge_e": 1.35, "moment_muB": 0.99}, "top_over_its_two_ends_eV": {"r²SCAN": [1.57, 0.25]}, "top_over_the_lowest_form_eV": {"r²SCAN": 1.57}}, {"hop": 3, "between_forms": ["C", "one that isn't listed"], "atoms_that_move_A": [["V", 1.63], ["Cu", 1.39], ["Cu", 1.28], ["Cu", 1.15], ["Cu", 1.06], ["Cu", 1.05], ["Cu", 1.03], ["Cu", 0.99], ["Cu", 0.93]], "V_at_the_top": {"height_A": -0.38, "neighbours_A": {"N": [1.88, 1.89]}, "next_atom_beyond_those_A": 2.47, "Voronoi_volume_A3": 10.1, "Bader_charge_e": 1.35, "moment_muB": 1.01}, "top_over_the_lowest_form_eV": {"r²SCAN": 1.57}}], "lowest_route_along_[-101]": {"hops_in_a_repeat": 16, "repeat_A": {"[-101]": 5.05, "[1-21]": 0.0}, "highest_hop": 3}, "lowest_route_along_[1-21]": {"hops_in_a_repeat": 16, "repeat_A": {"[-101]": 2.53, "[1-21]": 4.38}, "highest_hop": 3}}], "result": {"in the perfect crystal": {"carried_in_r²SCAN_by": "V in place of Cu, with one Cu vacancy", "activation_energy_eV": {"r²SCAN": 1.91, "PBEsol": 2.03, "RPBE": 1.66}}, "along [-101]": {"carried_in_r²SCAN_by": "V in place of Cu, with one Cu vacancy", "activation_energy_eV": {"r²SCAN": 2.15, "PBEsol": 2.55, "RPBE": 2.33}}, "along [1-21]": {"carried_in_r²SCAN_by": "V in place of Cu, with one Cu vacancy", "activation_energy_eV": {"r²SCAN": 2.15, "PBEsol": 2.55, "RPBE": 2.33}}, "segregation_energy_eV_negative_if_bound": {"r²SCAN": -2.68, "PBEsol": -2.87, "RPBE": -2.83}, "easiest_top_over_the_lowest_state_in_the_perfect_crystal_eV": {"r²SCAN": -0.54, "PBEsol": -0.33, "RPBE": -0.5}, "easiest_direction_less_the_perfect_crystal_eV": {"r²SCAN": 0.24, "PBEsol": 0.51, "RPBE": 0.67}, "agreement": "The methods agree on the sign. In r²SCAN, PBEsol and RPBE the activation energy is higher along the interface. They span 0.43 eV, or 64% of the largest.", "with_the_segregation_energy_counted": {"about": "That difference plus the segregation energy is the change in the activation energy of the flux of V, while it's dilute and in equilibrium with the perfect crystal. A strongly bound one soon fills its sites, and then gains less.", "easiest_direction_less_the_perfect_crystal_eV": {"r²SCAN": -2.44, "PBEsol": -2.36, "RPBE": -2.16}, "agreement": "The methods agree on the sign. In r²SCAN, PBEsol and RPBE that flux has a lower activation energy along the interface. They span 0.28 eV, or 11% of the largest."}, "log10_rates": {"about": "The common logarithm of (kT/h) exp(−E/kT), per second, with that activation energy as E. The prefactor is assumed, and entropies and correlation are left out, so it may be off by a few powers of ten.", "at_100_C": {"easiest direction": {"r²SCAN": -16.1, "PBEsol": -21.5, "RPBE": -18.6, "spread": 5.4}, "perfect crystal": {"r²SCAN": -12.9, "PBEsol": -14.5, "RPBE": -9.5, "spread": 5.0}}, "at_400_C": {"easiest direction": {"r²SCAN": -2.9, "PBEsol": -5.9, "RPBE": -4.3, "spread": 3.0}, "perfect crystal": {"r²SCAN": -1.2, "PBEsol": -2.1, "RPBE": 0.7, "spread": 2.8}}}}, "structures": {"of": "V in place of Cu, with one Cu vacancy, at the interface, relaxed in r²SCAN", "cell_A": [[7.5849, 4.3791, 0.0], [-7.5849, 4.3791, 0.0], [0.0, 0.0, 23.9352]], "interface_at_z_A": 11.97, "symbols": "Ta Ta Ta N N N Ta Ta Ta N N N Ta Ta Ta N N N Cu Cu Cu Cu Cu Cu Cu Cu Cu Cu Cu Cu N N N Ta Ta Ta N N N Ta Ta Ta N N N N N N Ta Ta Ta N N N Ta Ta Ta N N N N N N Ta Ta Ta N N N Ta Ta Ta N N N Cu Cu Cu Cu Cu Cu Cu Cu Cu Cu Cu Cu Cu Cu Cu Cu Cu Cu Cu Cu Cu Cu Cu Cu Cu Cu Cu Cu Cu Cu Cu Cu Cu Cu Cu Cu Cu Cu Cu Cu Cu Cu Cu Cu Cu Cu Cu Cu Cu Cu Cu Cu Cu Cu Cu Cu Cu Cu Cu Cu Cu Cu Cu Cu Cu Cu Cu Cu Cu Cu V", "lowest_form_A": [[-1.68, 2.92, 19.83], [3.37, 0.01, 19.83], [0.84, 1.46, 19.83], [1.68, 2.92, 20.98], [1.68, 0.0, 21.09], [-0.84, 1.46, 21.1], [-4.21, 7.3, 19.83], [0.84, 4.39, 19.83], [-1.69, 5.84, 19.83], [-0.84, 7.3, 20.98], [-0.84, 4.38, 21.09], [-3.37, 5.84, 21.1], [0.85, 7.3, 19.83], [5.9, 4.39, 19.83], [3.37, 5.84, 19.83], [4.21, 7.3, 20.98], [4.21, 4.38, 21.09], [1.68, 5.84, 21.1], [1.68, 2.92, 22.86], [2.97, 0.68, 22.65], [0.45, 0.78, 22.65], [-0.9, 2.92, 22.65], [-0.84, 7.3, 22.86], [0.45, 5.06, 22.65], [-2.08, 5.16, 22.65], [-3.43, 7.3, 22.65], [4.21, 7.3, 22.86], [5.5, 5.06, 22.65], [2.98, 5.16, 22.65], [1.63, 7.3, 22.65], [1.74, 2.79, 12.72], [1.72, -0.02, 12.74], [-0.85, 1.46, 12.79], [-1.67, 2.91, 14.0], [3.39, -0.06, 14.08], [0.81, 1.43, 14.02], [1.69, 2.89, 15.5], [1.68, -0.02, 15.51], [-0.85, 1.44, 15.5], [3.37, 2.91, 16.93], [3.37, -0.02, 16.94], [0.84, 1.45, 16.92], [1.68, 2.91, 18.34], [1.68, -0.01, 18.34], [-0.84, 1.45, 18.34], [-0.84, 7.27, 12.83], [-0.85, 4.38, 12.76], [-3.38, 5.78, 12.75], [-4.2, 7.29, 14.04], [0.85, 4.35, 14.0], [-1.67, 5.81, 14.03], [-0.84, 7.28, 15.5], [-0.83, 4.36, 15.49], [-3.37, 5.82, 15.52], [0.84, 7.29, 16.92], [0.84, 4.36, 16.92], [-1.68, 5.83, 16.92], [-0.84, 7.29, 18.34], [-0.84, 4.37, 18.34], [-3.37, 5.83, 18.35], [4.2, 7.28, 12.86], [4.19, 4.37, 12.77], [1.7, 5.82, 12.76], [0.85, 7.27, 14.02], [5.9, 4.35, 13.98], [3.36, 5.81, 14.02], [4.22, 7.27, 15.52], [4.22, 4.36, 15.5], [1.68, 5.82, 15.49], [5.9, 7.29, 16.92], [5.9, 4.37, 16.92], [3.37, 5.82, 16.93], [4.22, 7.29, 18.34], [4.22, 4.37, 18.34], [1.68, 5.83, 18.34], [2.95, 2.23, 0.84], [4.22, 0.07, 0.83], [1.68, 0.06, 0.77], [0.39, 2.25, 0.84], [-0.85, 1.57, 2.9], [-2.11, 3.76, 2.88], [0.41, 3.77, 2.87], [1.67, 1.57, 2.88], [0.42, 0.9, 4.94], [-0.85, 3.09, 4.95], [1.67, 3.09, 4.94], [2.94, 0.9, 4.95], [1.68, 0.23, 7.02], [0.42, 2.41, 7.01], [2.93, 2.41, 7.02], [4.19, 0.23, 7.02], [0.36, 3.95, 8.99], [1.67, 1.72, 9.14], [-0.82, 1.76, 9.1], [-2.14, 3.95, 9.06], [1.62, 3.4, 10.89], [-0.88, 3.26, 11.12], [0.42, 6.6, 0.84], [1.69, 4.45, 0.83], [-0.85, 4.44, 0.77], [-2.14, 6.63, 0.84], [-3.39, 5.95, 2.9], [-4.64, 8.15, 2.88], [-2.12, 8.15, 2.88], [-0.86, 5.95, 2.88], [-2.13, 5.28, 4.94], [-3.39, 7.47, 4.94], [-0.86, 7.47, 4.94], [0.4, 5.28, 4.93], [-0.87, 4.61, 6.97], [-2.14, 6.79, 7.01], [0.4, 6.78, 7.01], [1.66, 4.62, 6.98], [-2.1, 8.33, 9.01], [-0.87, 6.1, 9.07], [-3.44, 6.14, 9.16], [-4.65, 8.34, 8.99], [-0.86, 7.6, 10.99], [0.39, 5.45, 11.21], [-2.19, 5.47, 11.15], [-3.38, 7.82, 11.02], [5.48, 6.61, 0.84], [6.75, 4.45, 0.83], [4.21, 4.44, 0.77], [2.92, 6.63, 0.84], [1.68, 5.96, 2.9], [0.42, 8.14, 2.88], [2.94, 8.15, 2.88], [4.2, 5.95, 2.88], [2.94, 5.28, 4.94], [1.68, 7.47, 4.96], [4.2, 7.47, 4.95], [5.47, 5.28, 4.94], [4.2, 4.61, 6.98], [2.94, 6.79, 7.04], [5.47, 6.79, 7.02], [6.73, 4.62, 6.98], [2.92, 8.34, 9.1], [4.23, 6.09, 9.11], [1.67, 6.12, 9.12], [0.4, 8.33, 9.03], [4.19, 7.62, 11.01], [5.69, 5.43, 11.17], [2.95, 5.53, 11.2], [1.61, 7.69, 11.07], [2.61, 1.33, 11.84]], "top_of_the_easiest_route_A": [[-1.68, 2.92, 19.83], [3.37, 0.01, 19.83], [0.84, 1.46, 19.83], [1.68, 2.92, 20.98], [1.68, 0.0, 21.09], [-0.84, 1.46, 21.1], [-4.21, 7.3, 19.83], [0.84, 4.39, 19.83], [-1.69, 5.84, 19.83], [-0.84, 7.3, 20.98], [-0.84, 4.38, 21.09], [-3.37, 5.84, 21.1], [0.85, 7.3, 19.83], [5.9, 4.39, 19.83], [3.37, 5.84, 19.83], [4.21, 7.3, 20.98], [4.21, 4.38, 21.09], [1.68, 5.84, 21.1], [1.68, 2.92, 22.86], [2.97, 0.68, 22.65], [0.45, 0.78, 22.65], [-0.9, 2.92, 22.65], [-0.84, 7.3, 22.86], [0.45, 5.06, 22.65], [-2.08, 5.16, 22.65], [-3.43, 7.3, 22.65], [4.21, 7.3, 22.86], [5.5, 5.06, 22.65], [2.98, 5.16, 22.65], [1.63, 7.3, 22.65], [1.68, 2.78, 12.74], [1.67, -0.05, 12.8], [-0.81, 1.45, 12.76], [-1.67, 2.9, 14.0], [3.38, -0.01, 14.02], [0.82, 1.43, 14.06], [1.69, 2.91, 15.49], [1.69, -0.02, 15.52], [-0.85, 1.44, 15.51], [3.37, 2.91, 16.92], [3.37, -0.01, 16.92], [0.84, 1.45, 16.93], [1.69, 2.91, 18.34], [1.69, -0.0, 18.35], [-0.84, 1.45, 18.34], [-0.84, 7.29, 12.87], [-0.84, 4.36, 12.76], [-3.37, 5.83, 12.76], [-4.21, 7.27, 13.99], [0.85, 4.34, 13.99], [-1.68, 5.81, 14.01], [-0.84, 7.28, 15.51], [-0.83, 4.36, 15.5], [-3.37, 5.83, 15.5], [0.84, 7.29, 16.93], [0.84, 4.36, 16.92], [-1.68, 5.83, 16.92], [-0.84, 7.29, 18.34], [-0.84, 4.37, 18.34], [-3.37, 5.83, 18.34], [4.2, 7.29, 12.86], [4.19, 4.38, 12.75], [1.68, 5.84, 12.76], [0.84, 7.26, 14.05], [5.9, 4.36, 13.99], [3.37, 5.82, 14.02], [4.22, 7.28, 15.51], [4.22, 4.36, 15.49], [1.68, 5.81, 15.5], [5.9, 7.29, 16.92], [5.9, 4.37, 16.92], [3.37, 5.83, 16.92], [4.21, 7.29, 18.34], [4.21, 4.37, 18.34], [1.68, 5.83, 18.34], [2.95, 2.22, 0.84], [4.22, 0.07, 0.83], [1.68, 0.05, 0.78], [0.39, 2.25, 0.84], [-0.85, 1.56, 2.9], [-2.12, 3.76, 2.88], [0.4, 3.76, 2.87], [1.67, 1.56, 2.89], [0.41, 0.88, 4.96], [-0.86, 3.08, 4.93], [1.67, 3.08, 4.93], [2.93, 0.88, 4.96], [1.67, 0.2, 7.02], [0.39, 2.4, 6.97], [2.96, 2.41, 6.97], [4.18, 0.2, 7.04], [0.34, 3.91, 9.0], [1.68, 1.78, 8.96], [-0.81, 1.7, 9.13], [-2.15, 3.9, 9.08], [1.66, 3.48, 10.9], [-0.89, 3.12, 11.17], [0.42, 6.6, 0.85], [1.69, 4.45, 0.83], [-0.85, 4.43, 0.77], [-2.14, 6.63, 0.84], [-3.39, 5.94, 2.9], [-4.64, 8.14, 2.87], [-2.12, 8.14, 2.88], [-0.86, 5.94, 2.89], [-2.13, 5.26, 4.95], [-3.37, 7.46, 4.93], [-0.85, 7.45, 4.97], [0.4, 5.27, 4.95], [-0.88, 4.59, 6.98], [-2.13, 6.77, 7.02], [0.41, 6.77, 7.06], [1.67, 4.59, 7.0], [-2.12, 8.26, 9.08], [-0.88, 6.06, 9.08], [-3.44, 6.08, 9.12], [-4.6, 8.31, 9.01], [-0.88, 7.5, 11.01], [0.27, 5.34, 11.24], [-2.26, 5.37, 11.18], [-3.47, 7.5, 11.16], [5.48, 6.6, 0.85], [6.75, 4.44, 0.83], [4.21, 4.43, 0.77], [2.92, 6.63, 0.85], [1.68, 5.94, 2.91], [0.42, 8.13, 2.89], [2.93, 8.13, 2.89], [4.2, 5.94, 2.89], [2.94, 5.27, 4.95], [1.68, 7.45, 4.98], [4.2, 7.45, 4.97], [5.48, 5.26, 4.96], [4.22, 4.59, 6.99], [2.93, 6.76, 7.07], [5.47, 6.77, 7.03], [6.74, 4.58, 7.04], [2.87, 8.31, 9.15], [4.24, 6.07, 9.1], [1.67, 6.05, 9.18], [0.44, 8.31, 9.15], [4.16, 7.57, 11.02], [5.66, 5.29, 11.19], [3.08, 5.41, 11.24], [1.6, 7.38, 11.22], [1.59, 1.18, 11.41]]}, "notes_on_the_results": {"doubts": ["For V on a site, at the interface: in its lowest form the two sides have sheared by 0.4 Å, which one defect couldn't do to a wide interface, so its energy depends on the cell's coverage.", "For V as an interstitial, or on a site beside an interstitial Cu atom, at the interface: its highest hop along [-101] moves 9 atoms at once, by 10.5 Å in all, in a cell only 8.8 Å wide, so its barrier may depend on that width.", "For V as an interstitial, or on a site beside an interstitial Cu atom, at the interface: its highest hop along [1-21] moves 9 atoms at once, by 10.5 Å in all, in a cell only 8.8 Å wide, so its barrier may depend on that width."]}, "run_times": ["search for forms and paths on the learned potential PET-MAD, 31 runs (107 to 148 atoms): 1 to 2,191 s each on 8 vCPUs (AMD EPYC, AMD EPYC 9755, Intel Xeon).", "search for forms and paths on the learned potential PET-MAD, 3 runs (146 to 148 atoms): 42 to 11,949 s each on 16 vCPUs (AMD EPYC 9755, Intel Xeon Platinum 8488C).", "force constants on the learned potential PET-MAD, from which DFT's optimiser starts, 21 runs (146 to 148 atoms): 56 to 309 s each on 8 vCPUs (AMD EPYC 9755).", "r²SCAN relaxations of forms, paths and saddles in the DFT code, 27 runs (146 to 148 atoms): 39 to 586 s each on one H100.", "r²SCAN single point, with a search for lower electronic states, in the DFT code, 21 runs (107 to 148 atoms): 34 to 55 s each on one H100.", "PBEsol stresses of the perfect crystal, for its lattice, in the DFT code (1 atoms): 4 s on 16 vCPUs (AMD EPYC).", "PBEsol single point, with a search for lower electronic states, in the DFT code, 13 runs (107 to 148 atoms): 24 to 42 s each on one H100.", "RPBE stresses of the perfect crystal, for its lattice, in the DFT code (1 atoms): 5 s on 16 vCPUs (AMD EPYC).", "RPBE single point, with a search for lower electronic states, in the DFT code, 13 runs (107 to 148 atoms): 26 to 57 s each on one H100.", "r²SCAN single point, with a search for lower electronic states, in the DFT code (147 atoms): 881 s on 16 vCPUs (AMD EPYC).", "PBEsol single point, with a search for lower electronic states, in the DFT code (147 atoms): 477 s on 16 vCPUs (AMD EPYC).", "RPBE single point, with a search for lower electronic states, in the DFT code (147 atoms): 590 s on 16 vCPUs (AMD EPYC).", "r²SCAN relaxations of forms, paths and saddles in the DFT code, 15 runs (107 to 108 atoms): 212 to 1,698 s each on 16 vCPUs (AMD EPYC 9755, Intel Xeon 6975P-C, Intel Xeon Platinum 8375C, Intel Xeon Platinum 8488C)."]}